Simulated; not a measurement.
{"formula": "Sr6Bi2ON", "space_group": "Fm-3m", "property": "plasma frequency and Fermi velocity", "method": {"name": "r²SCAN+rVV10", "program": "The DFT code and BoltzTraP2 26.3.1", "known_error": "In our tests on 28 metals, its plasma frequencies missed the measured ones by 13% in the median and were mostly too high, most of all in the magnets Fe and FeSn, at 1.7 and 2.6 times the measured."}, "notes": ["BoltzTraP2 interpolated the bands from 75 irreducible k-points. The sums over the Fermi surface are at 300 K, without spin–orbit coupling. The plasma frequency is Drude's, unscreened. All electrons are taken to have one mean free path λ, which isn't calculated. Correlations that make electrons heavier are left out."], "values": {"plasma_frequency_eV": 2.8, "rms_fermi_velocity_1e5_m_per_s": 5.96, "resistivity_times_mean_free_path_1e-16_ohm_m2": 37.7}, "structure": {"cell": {"a": 10.333}, "sites": [["Sr", "24e", 0.2519, 0, 0], ["Bi", "8c", 0.25, 0.25, 0.25], ["O", "4a", 0, 0, 0], ["N", "4b", 0.5, 0.5, 0.5]], "relaxed_in": "r²SCAN+rVV10", "starting_structure": "a calculated one from the Alexandria database"}, "ground_state": {"method": "r²SCAN+rVV10", "program": "dft", "energy_above_hull_meV_per_atom": 34, "magnetic_order": "none"}, "notes_on_the_results": {"notes": ["On their own k-mesh, these sums have 0.23 states per eV and atom at the Fermi level.", "The remaining notes are on the crystal's structure and ground state.", "The crystal's relaxation began in space group I4/mmm with 10 atoms in the primitive cell, and ended within 0.03 Å of the higher symmetry of space group Fm-3m."]}, "run_times": {"this_property": ["r²SCAN+rVV10 single point with band energies, 3 runs (10 atoms, 192 k-points): from 8 s (bands at 40 k-points) to 19 s (bands at 320 k-points) on 16 vCPUs (AMD EPYC), summing to 35 s.", "BoltzTraP2, band interpolation and Boltzmann transport, 2 runs (10 atoms, 6 bands): 4 s (40 irreducible k-points) and 4 s (75 irreducible k-points) on 4 vCPUs (AMD EPYC).", "Together these used 9.9 vCPU-minutes."]}}